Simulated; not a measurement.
{"formula": "Ti4Fe8GeSi3", "space_group": "R-3m", "property": "band gap under pressure", "method": {"name": "r²SCAN, from cells of slightly less and more volume with the shape and atoms relaxed, at 0 K", "program": "dft", "known_error": "In our tests of r²SCAN on nine mostly stiff crystals without moments, the gap's dE/d ln V was on average 1.0 eV from the measured one and its dE/dP 7 meV per GPa, though a soft crystal's error per GPa can be many times that."}, "notes": ["The remaining notes are on the crystal's structure and ground state.", "r²SCAN puts the magnetic metals Cr, Fe and Co too low in energy beside many of their compounds, so one that has been made can seem unstable, most of all where that element is among its competing phases.", "In an intermetallic compound, boride, carbide or silicide of a transition metal, the gap in r²SCAN can be too wide as well as too narrow."], "caution": "Some of these results are doubtful; see the notes after them.", "values": {"gap_slope_with_pressure_meV_per_GPa": 3.6, "gap_slope_with_log_volume_eV": -0.89, "least_direct_gap_slope_with_log_volume_eV": null, "hydrostatic_bulk_modulus_GPa": 246}, "structure": {"cell": {"a": 4.007, "c": 39.273}, "sites": [["Ti", "6c", 0, 0, 0.1253], ["Ti", "6c", 0, 0, 0.3756], ["Fe", "6c", 0, 0, 0.0636], ["Fe", "6c", 0, 0, 0.1874], ["Fe", "6c", 0, 0, 0.3116], ["Fe", "6c", 0, 0, 0.4378], ["Ge", "3a", 0, 0, 0], ["Si", "3b", 0, 0, 0.5], ["Si", "6c", 0, 0, 0.2495]], "relaxed_in": "r²SCAN", "starting_structure": "a guess, made by putting other elements into another crystal's structure, and relaxing or resizing it with learned potentials"}, "ground_state": {"method": "r²SCAN", "program": "dft", "energy_above_hull_meV_per_atom": 25, "band_gap_eV": 0.71, "magnetic_order": "none"}, "notes_on_the_results": {"notes": ["With 2% less and more volume (steps of 0.02 in ln V), and the shape and atoms relaxed, the pressure changes by +5.14 and −4.71 GPa, which is a bulk modulus of 246 GPa. Each 1% of volume changes a by 0.33% and c by 0.34%.", "The r²SCAN gap changes by +18 meV when squeezed and by −18 meV when stretched, so dE/d ln V is −0.89 eV and dE/dP is 3.6 meV per GPa.", "The least direct gap is given no slope, since the cell folds the bands of a smaller one.", "A slope of under 1 eV in the volume is within the method's error, so even its sign is unsure."]}, "run_times": {"this_property": ["r²SCAN relaxation in a fixed cell, 5 runs (16 atoms, 256 k-points): from 12 s (4 steps) to 31 s (3 steps) on 16 vCPUs, summing to 98 s.", "r²SCAN single point with band energies, 3 runs (16 atoms, 128 k-points): from 20 s (bands at 22 k-points) to 22 s (bands at 34 k-points) on 4 vCPUs (Intel Xeon), summing to 62 s.", "Together these used 30 vCPU-minutes."]}}